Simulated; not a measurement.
{"formula": "Fe3Ga", "space_group": "Fm-3m", "property": "the elastic constants, and the bulk, shear and Young's moduli", "method": {"name": "small strains, starting from the crystal as relaxed in OFR2", "program": "VASP 6.6.1", "run_in": "OFR2", "as_run": ["VASP strained the relaxed crystal, in OFR2."], "in_general": "The cell is strained slightly along each independent direction, its atoms are relaxed, and the elastic constants are read from the stresses, in the ground state's own method and magnetic order. The moduli are Hill's means for a dense polycrystal at 0 K. They say how a perfect crystal gives at first, and nothing of when it yields or breaks. Our DFT code, VASP or ABINIT gives the forces and stresses, and our own scripts fit the constants to them. Outside our DFT code they also relax the atoms, and they correct VASP's stress for its cutoff.", "caveats": ["Fe–Ga crystals of this composition are usually body-centred cubic, and only partly ordered. This is their fully ordered form, in Fm-3m, with the same cubic axes."]}, "notes": ["VASP strained the relaxed crystal, in OFR2."], "caution": "Some of these results are doubtful; see the notes after them.", "structure": {"cell": {"a": 5.697}, "sites": [["Fe", "4a", 0, 0, 0], ["Fe", "8c", 0.25, 0.25, 0.25], ["Ga", "4b", 0.5, 0.5, 0.5]], "relaxed_in": "OFR2", "starting_structure": "a calculated one from the Materials Project"}, "values": {"bulk_modulus_in_GPa": null, "shear_modulus_in_GPa": null, "Young's_modulus_in_GPa": null}, "notes_on_the_results": {"notes": ["Stiffness: no reliable result. A strained cell lies 3.4 meV per atom higher than it would if its stress were linear in the strain, so the stresses give no reliable elastic constants. That can happen where a strain lets an open shell's orbitals or spins settle into another state, or where the crystal is near an instability.", "A linear fit to the stresses all the same gives, in GPa, C₁₁ = 120, C₁₂ = 180, C₄₄ = 117 (atoms relaxed under strains of about 2%). By those the crystal would be mechanically unstable. These numbers may be far off, and don't count as results."]}, "run_times": {"this_calculation": ["The learned potential PET-OMat, finite-difference Hessian to precondition DFT's relaxation, 3 runs (4 atoms): 1 to 7 s each on 4 vCPUs (Intel Xeon), summing to 15 s.", "VASP, OFR2 relaxation in a fixed cell for the elastic constants, 2 runs (4 atoms, 18×18×18 k-mesh, spin-polarised, 2 steps): 19 to 23 min each on 32 vCPUs.", "VASP, OFR2 relaxation in a fixed cell for the elastic constants (4 atoms, 18×18×18 k-mesh, spin-polarised, 1 step): 4.7 min on 16 vCPUs (AMD EPYC).", "Together these used 23 vCPU-hours."]}}